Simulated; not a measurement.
{"material": "AuIn₂ on Ge(001)", "family": "metallic compounds on silicon and germanium", "design": {"semiconductor": "Ge", "face": "(001)", "contact": "AuIn2"}, "name": "AuIn₂ on Ge(001)", "semiconductor": "Ge", "semiconductor_face": "(001)", "contact": "AuIn2", "contact_structure": "relaxed from COD 9009001", "contact_space_group": "Fm-3m", "spin": "none, so any magnetic order is left out", "terminating_element": null, "segregated_element": null, "method": "Periodic cells of alternating semiconductor and contact, each with two interfaces and its own orientation of the contact, which takes the strain. The learned potential PET-MAD chose each cell's endings and arrangement. Our DFT code then relaxed all but the semiconductor's middle in r²SCAN (PAW, 480 eV). A barrier joins r²SCAN's Fermi level to the bulk's HSE06 band edges through the electrostatic potential in that middle, with spin–orbit coupling in the valence edge. It and the interface energy are means of the cell's two interfaces. The interface energy is against the bulk semiconductor and the strained contact, whose strain energy is the learned potential's, at the chemical potentials given, which are in the middle of any range that is left free, and against the pure element for any added atoms. That with no reservoir has each cell at the potentials that favour it least, of those that the two crystals allow. A relaxation has settled once its forces are under 0.12 eV/Å and the next step promises under 0.03 eV, or once they are under 0.35 eV/Å and two steps have gained under 0.03 eV.", "check_against_measurements": {"summary": "This method failed its comparison with measurements on such contacts. Against published barriers of 12 compound contacts on Si and Ge, half of them sputtered nitrides and most with one reading, it was 0.30 eV off (root mean square). The difference between two contacts was 0.36 eV off, which is worse than the 0.26 eV of predicting none, and had the right sign in only 7 of 18 pairs that differ by 0.2 eV or more. Three of the nitrides, including the worst miss, had an amorphous layer at the interface, which the calculation lacks, but it fails without them too. SiGe and interface energies are unchecked. So these values are this method's, and aren't known to be a real contact's.", "properties": {}}, "known_limit": "In the comparison with measurements, six of the seven contacts on Ge whose electron barriers were calculated under 0.35 eV measure 0.49 to 0.60 eV. So a low calculated electron barrier on Ge, or a high one for holes, is probably not a real contact's.", "notes": ["every interface is clean and at 0 K; the search lets the outer 3 to 4 Å of each crystal mix, which for a reactive metal can take up most or all of the contact, as that may be only 11 Å thick", "the search is short and can miss the lowest arrangement, and the barriers have no image lowering or band bending", "the k-mesh is shifted to leave out the zone's centre, so states at a band's very edge aren't sampled; a negative barrier means that the Fermi level lies in the band, and its size is rough", "VASP supplied the band edges' small steps from the k-mesh to the true extrema, and the spin–orbit shift"], "caution": "Some of these results are doubtful; see the notes after them.", "electron_barrier_eV": 0.7, "hole_barrier_eV": -0.05, "hse06_band_gap_eV": 0.65, "interface_energy_J_per_m2": 0.71, "interface_energy_with_no_reservoir_J_per_m2": 0.84, "values_are": "means over the cells", "cells_without_a_result": 0, "barrier_standard_error_eV": 0.08, "barrier_standard_error_is": "from the 0.14 eV by which such a contact's cells usually scatter", "chemical_potentials_against_the_elements_eV": {"Ge": 0.0, "Au": -0.47, "In": -0.23}, "cells": [{"contact_face": "(110)", "contact_strains_percent": [5.8, -0.3], "area_angstrom2": 96.6, "formula": "Au18Ge107In37", "electron_barrier_eV": 0.63, "hole_barrier_eV": 0.02, "interface_energy_J_per_m2": 0.6, "k_mesh": [4, 2, 1], "largest_force_eV_per_angstrom": 0.033, "relaxation_settled": true, "thickest_mixed_layer_angstrom": 0.0, "contact_atoms": 55, "contact_atoms_over_3.6_angstrom_from_the_semiconductors": 37, "structure_from_the_learned_potential": {"lattice_angstrom": [[8.027, 0.0, 0.0], [0.0, 12.04, 0.0], [1.215, 5.94, 39.922]], "species": ["In", "In", "Au", "In", "In", "In", "Au", "Au", "In", "In", "In", "Au", "Au", "In", "Au", "In", "In", "In", "Ge", "In", "Ge", "Ge", "Ge", "Ge", "Ge", "Ge", "Ge", "Ge", "Ge", "Ge", "Ge", "Ge", "Ge", "Ge", "Ge", "Ge", "Ge", "Ge", "Ge", "Ge", "Ge", "Ge", "Ge", "Ge", "Ge", "Ge", "Ge", "Ge", "Ge", "Ge", "Ge", "Ge", "Ge", "Ge", "Ge", "Ge", "Ge", "Ge", "Ge", "Ge", "Ge", "Ge", "Ge", "Ge", "Ge", "Ge", "Ge", "Ge", "Ge", "Ge", "Ge", "Ge", "Ge", "Ge", "Ge", "Ge", "Ge", "Ge", "Ge", "Ge", "Ge", "Ge", "Ge", "Ge", "Ge", "Ge", "Ge", "Ge", "Ge", "Ge", "Ge", "Ge", "Ge", "Ge", "Ge", "Ge", "Ge", "Ge", "Ge", "Ge", "Ge", "Ge", "Ge", "Ge", "Ge", "Ge", "Ge", "Ge", "Ge", "Ge", "Ge", "Ge", "Ge", "Ge", "Ge", "Ge", "Ge", "Ge", "Ge", "Ge", "Ge", "Ge", "Ge", "Ge", "Ge", "Ge", "In", "In", "In", "In", "Au", "Au", "Au", "In", "In", "Au", "In", "In", "Au", "In", "Au", "In", "In", "In", "In", "In", "In", "In", "In", "In", "Au", "Au", "Au", "In", "In", "In", "In", "In", "In", "Au", "Au", "Au"], "cartesian_positions_angstrom": [[0.728, 3.101, -17.351], [3.529, 5.102, -17.339], [6.119, 4.068, -17.38], [0.783, 9.234, -17.292], [3.417, 11.044, -17.276], [6.096, 7.118, -17.286], [3.472, 8.166, -17.341], [0.712, 0.082, -17.323], [6.095, 1.114, -17.242], [2.084, 6.966, -15.236], [2.112, 1.244, -15.21], [2.16, 4.094, -15.1], [7.495, 8.142, -15.041], [7.299, 5.275, -15.11], [4.712, 0.109, -14.996], [7.357, 11.106, -14.985], [4.837, 9.137, -14.951], [5.119, 3.009, -14.878], [3.579, 4.0, -12.856], [0.514, 3.999, -12.856], [3.313, 8.073, -12.828], [0.759, 11.988, -12.8], [3.424, 12.028, -12.768], [0.633, 8.111, -12.753], [3.966, 6.056, -11.499], [0.049, 1.883, -11.437], [3.847, 2.01, -11.391], [0.143, 6.128, -11.381], [3.891, 10.028, -11.368], [0.177, 10.069, -11.348], [6.048, 6.076, -10.11], [5.987, 1.966, -10.102], [6.04, 10.04, -10.095], [2.067, 6.036, -9.888], [1.939, 2.002, -9.858], [2.035, 10.041, -9.77], [6.031, 4.023, -8.666], [6.031, 8.044, -8.603], [6.001, 12.033, -8.6], [2.003, 4.026, -8.487], [2.045, 8.008, -8.437], [2.004, 0.026, -8.424], [4.053, 4.012, -7.143], [7.992, 4.026, -7.13], [8.013, 8.022, -7.111], [7.982, 12.044, -7.1], [4.069, 8.033, -7.086], [4.041, 0.009, -7.087], [4.031, 2.023, -5.682], [4.033, 6.009, -5.687], [4.027, 10.04, -5.67], [-0.017, 2.02, -5.688], [-0.016, 6.019, -5.683], [-0.013, 10.032, -5.682], [6.02, 10.033, -4.257], [6.02, 2.007, -4.257], [6.02, 6.02, -4.257], [2.007, 10.033, -4.257], [2.007, 2.007, -4.257], [2.007, 6.02, -4.257], [6.02, 12.04, -2.838], [6.02, 4.013, -2.838], [6.02, 8.027, -2.838], [2.007, 12.04, -2.838], [2.007, 4.013, -2.838], [2.007, 8.027, -2.838], [0.0, 8.027, -1.419], [0.0, 0.0, -1.419], [0.0, 4.013, -1.419], [4.013, 8.027, -1.419], [4.013, 0.0, -1.419], [4.013, 4.013, -1.419], [0.0, 10.033, 0.0], [0.0, 2.007, 0.0], [0.0, 6.02, 0.0], [4.013, 10.033, 0.0], [4.013, 2.007, 0.0], [4.013, 6.02, 0.0], [2.007, 6.02, 1.419], [2.007, 10.033, 1.419], [2.007, 2.007, 1.419], [6.02, 6.02, 1.419], [6.02, 10.033, 1.419], [6.02, 2.007, 1.419], [2.007, 8.027, 2.838], [2.007, 12.04, 2.838], [2.007, 4.013, 2.838], [6.02, 8.027, 2.838], [6.02, 12.04, 2.838], [6.02, 4.013, 2.838], [4.013, 4.013, 4.257], [4.013, 8.027, 4.257], [4.013, 0.0, 4.257], [8.027, 4.013, 4.257], [8.027, 8.027, 4.257], [8.027, 0.0, 4.257], [4.043, 6.015, 5.693], [4.063, 10.034, 5.677], [4.032, 2.012, 5.682], [7.991, 6.024, 5.692], [8.0, 10.027, 5.681], [7.97, 2.006, 5.676], [1.98, 2.018, 7.004], [2.023, 10.019, 7.004], [2.002, 6.016, 7.04], [6.0, 2.004, 7.201], [6.031, 10.026, 7.201], [6.016, 6.014, 7.217], [2.0, 12.038, 8.352], [2.072, 8.032, 8.415], [1.927, 4.003, 8.418], [6.013, 12.035, 8.679], [6.037, 8.028, 8.699], [5.988, 4.0, 8.702], [3.856, 11.998, 9.937], [0.141, 0.029, 9.937], [0.172, 8.056, 9.944], [3.825, 3.97, 9.948], [3.928, 8.05, 10.052], [0.069, 3.974, 10.056], [0.637, 6.042, 11.329], [3.355, 5.985, 11.332], [0.603, 10.069, 11.327], [3.39, 1.953, 11.332], [3.27, 10.051, 11.4], [0.728, 1.972, 11.401], [4.858, 4.947, 13.447], [7.168, 7.065, 13.452], [4.768, 11.055, 13.528], [7.264, 0.98, 13.537], [7.384, 9.964, 13.564], [4.634, 2.046, 13.57], [2.0, 6.009, 13.67], [1.979, 8.877, 13.793], [2.018, 3.148, 13.805], [6.005, 6.016, 15.87], [6.002, 3.039, 15.805], [6.007, 8.995, 15.797], [3.376, 10.074, 15.882], [0.665, 11.128, 15.812], [0.613, 1.969, 15.902], [3.314, 0.91, 15.822], [3.404, 7.028, 15.892], [0.582, 5.009, 15.897], [7.356, 7.118, 18.116], [2.002, 3.081, 18.101], [4.717, 11.126, 18.113], [1.977, 8.958, 18.076], [4.638, 4.926, 18.116], [7.299, 0.936, 18.136], [1.991, 6.028, 18.136], [4.645, 2.008, 18.093], [7.36, 10.036, 18.082], [3.33, 7.106, 20.387], [6.03, 3.098, 20.331], [0.678, 11.141, 20.336], [5.971, 8.934, 20.323], [0.603, 4.953, 20.348], [3.315, 0.942, 20.378], [5.979, 6.027, 20.373], [0.666, 2.021, 20.374], [3.332, 10.049, 20.314]]}, "structure_relaxed_in_r2scan": {"lattice_angstrom": [[8.027, 0.0, 0.0], [0.0, 12.04, 0.0], [1.183, 5.926, 39.989]], "species": ["In", "In", "Au", "In", "In", "In", "Au", "Au", "In", "In", "In", "Au", "Au", "In", "Au", "In", "In", "In", "Ge", "In", "Ge", "Ge", "Ge", "Ge", "Ge", "Ge", "Ge", "Ge", "Ge", "Ge", "Ge", "Ge", "Ge", "Ge", "Ge", "Ge", "Ge", "Ge", "Ge", "Ge", "Ge", "Ge", "Ge", "Ge", "Ge", "Ge", "Ge", "Ge", "Ge", "Ge", "Ge", "Ge", "Ge", "Ge", "Ge", "Ge", "Ge", "Ge", "Ge", "Ge", "Ge", "Ge", "Ge", "Ge", "Ge", "Ge", "Ge", "Ge", "Ge", "Ge", "Ge", "Ge", "Ge", "Ge", "Ge", "Ge", "Ge", "Ge", "Ge", "Ge", "Ge", "Ge", "Ge", "Ge", "Ge", "Ge", "Ge", "Ge", "Ge", "Ge", "Ge", "Ge", "Ge", "Ge", "Ge", "Ge", "Ge", "Ge", "Ge", "Ge", "Ge", "Ge", "Ge", "Ge", "Ge", "Ge", "Ge", "Ge", "Ge", "Ge", "Ge", "Ge", "Ge", "Ge", "Ge", "Ge", "Ge", "Ge", "Ge", "Ge", "Ge", "Ge", "Ge", "Ge", "Ge", "Ge", "In", "In", "In", "In", "Au", "Au", "Au", "In", "In", "Au", "In", "In", "Au", "In", "Au", "In", "In", "In", "In", "In", "In", "In", "In", "In", "Au", "Au", "Au", "In", "In", "In", "In", "In", "In", "Au", "Au", "Au"], "cartesian_positions_angstrom": [[0.747, 3.1, -17.346], [3.516, 5.106, -17.335], [6.121, 4.082, -17.37], [0.778, 9.243, -17.289], [3.419, 11.058, -17.305], [6.1, 7.141, -17.274], [3.455, 8.176, -17.355], [0.738, 0.098, -17.318], [6.103, 1.111, -17.213], [2.101, 6.956, -15.194], [2.117, 1.247, -15.171], [2.142, 4.092, -15.084], [7.5, 8.141, -15.038], [7.28, 5.273, -15.071], [4.705, 0.079, -14.992], [7.374, 11.074, -14.987], [4.828, 9.156, -14.945], [5.118, 3.002, -14.849], [3.556, 3.997, -12.814], [0.57, 3.996, -12.796], [3.297, 8.062, -12.807], [0.746, 11.977, -12.786], [3.384, 12.028, -12.754], [0.65, 8.105, -12.742], [3.96, 6.056, -11.476], [0.029, 1.867, -11.436], [3.842, 1.994, -11.379], [0.111, 6.138, -11.38], [3.888, 10.022, -11.369], [0.163, 10.062, -11.348], [6.034, 6.067, -10.092], [5.977, 1.969, -10.092], [6.033, 10.04, -10.084], [2.048, 6.026, -9.892], [1.926, 1.993, -9.861], [2.027, 10.032, -9.781], [6.024, 4.017, -8.664], [6.022, 8.037, -8.602], [5.996, 12.038, -8.599], [1.996, 4.017, -8.492], [2.044, 7.999, -8.445], [1.999, 0.018, -8.432], [4.047, 4.01, -7.145], [7.986, 4.024, -7.132], [8.009, 8.023, -7.116], [7.979, 12.038, -7.102], [4.064, 8.034, -7.086], [4.037, 0.001, -7.09], [4.031, 2.018, -5.687], [4.033, 6.008, -5.691], [4.026, 10.038, -5.671], [-0.018, 2.017, -5.692], [-0.018, 6.019, -5.688], [-0.014, 10.029, -5.685], [6.02, 10.033, -4.257], [6.02, 2.007, -4.257], [6.02, 6.02, -4.257], [2.007, 10.033, -4.257], [2.007, 2.007, -4.257], [2.007, 6.02, -4.257], [6.02, 12.04, -2.838], [6.02, 4.013, -2.838], [6.02, 8.027, -2.838], [2.007, 12.04, -2.838], [2.007, 4.013, -2.838], [2.007, 8.027, -2.838], [0.0, 8.027, -1.419], [0.0, 0.0, -1.419], [0.0, 4.013, -1.419], [4.013, 8.027, -1.419], [4.013, 0.0, -1.419], [4.013, 4.013, -1.419], [0.0, 10.033, 0.0], [0.0, 2.007, 0.0], [0.0, 6.02, 0.0], [4.013, 10.033, 0.0], [4.013, 2.007, 0.0], [4.013, 6.02, 0.0], [2.007, 6.02, 1.419], [2.007, 10.033, 1.419], [2.007, 2.007, 1.419], [6.02, 6.02, 1.419], [6.02, 10.033, 1.419], [6.02, 2.007, 1.419], [2.007, 8.027, 2.838], [2.007, 12.04, 2.838], [2.007, 4.013, 2.838], [6.02, 8.027, 2.838], [6.02, 12.04, 2.838], [6.02, 4.013, 2.838], [4.013, 4.013, 4.257], [4.013, 8.027, 4.257], [4.013, 0.0, 4.257], [8.027, 4.013, 4.257], [8.027, 8.027, 4.257], [8.027, 0.0, 4.257], [4.045, 6.015, 5.692], [4.063, 10.035, 5.676], [4.035, 2.011, 5.682], [7.993, 6.024, 5.693], [8.003, 10.029, 5.683], [7.974, 2.005, 5.677], [1.984, 2.022, 7.011], [2.028, 10.021, 7.012], [2.006, 6.02, 7.042], [6.004, 2.011, 7.198], [6.031, 10.026, 7.197], [6.018, 6.018, 7.211], [2.005, 12.043, 8.362], [2.074, 8.033, 8.418], [1.935, 4.008, 8.42], [6.018, 12.037, 8.664], [6.039, 8.027, 8.683], [5.993, 4.009, 8.683], [3.868, 12.008, 9.934], [0.141, 0.03, 9.935], [0.167, 8.065, 9.933], [3.842, 3.974, 9.938], [3.938, 8.06, 10.042], [0.068, 3.973, 10.037], [0.661, 6.044, 11.283], [3.334, 5.991, 11.291], [0.64, 10.066, 11.31], [3.368, 1.972, 11.313], [3.28, 10.056, 11.38], [0.734, 1.983, 11.383], [4.892, 4.934, 13.415], [7.161, 7.092, 13.418], [4.751, 11.089, 13.523], [7.269, 0.954, 13.525], [7.402, 10.014, 13.555], [4.626, 2.034, 13.561], [1.999, 6.01, 13.619], [1.976, 8.872, 13.758], [2.002, 3.156, 13.762], [6.012, 6.023, 15.844], [6.005, 3.018, 15.789], [6.001, 9.016, 15.762], [3.355, 10.062, 15.871], [0.677, 11.132, 15.825], [0.628, 1.961, 15.906], [3.321, 0.909, 15.817], [3.391, 7.025, 15.872], [0.6, 5.008, 15.888], [7.334, 7.086, 18.124], [1.991, 3.095, 18.134], [4.712, 11.1, 18.123], [1.961, 8.948, 18.09], [4.662, 4.959, 18.118], [7.284, 0.95, 18.145], [2.001, 6.027, 18.149], [4.633, 2.019, 18.107], [7.345, 10.019, 18.081], [3.319, 7.106, 20.416], [6.015, 3.081, 20.371], [0.636, 11.108, 20.393], [5.974, 8.973, 20.368], [0.596, 4.978, 20.385], [3.297, 0.922, 20.398], [5.981, 6.042, 20.418], [0.644, 2.012, 20.409], [3.3, 10.044, 20.341]]}}, {"contact_face": "(111)", "contact_strains_percent": [3.6, -0.3], "area_angstrom2": 96.6, "formula": "Au15Ge92In40", "electron_barrier_eV": 0.75, "hole_barrier_eV": -0.1, "interface_energy_J_per_m2": 0.72, "k_mesh": [4, 2, 1], "largest_force_eV_per_angstrom": 0.057, "relaxation_settled": true, "thickest_mixed_layer_angstrom": 0.0, "contact_atoms": 55, "contact_atoms_over_3.6_angstrom_from_the_semiconductors": 43, "structure_from_the_learned_potential": {"lattice_angstrom": [[-8.027, 0.0, 0.0], [-4.013, -12.04, 0.0], [2.896, -0.398, 36.418]], "species": ["Au", "Au", "Au", "Au", "Au", "In", "In", "In", "In", "In", "In", "In", "In", "In", "In", "Ge", "Ge", "Ge", "Ge", "Ge", "Ge", "Ge", "Ge", "Ge", "Ge", "Ge", "Ge", "Ge", "Ge", "Ge", "Ge", "Ge", "Ge", "Ge", "Ge", "Ge", "Ge", "Ge", "Ge", "Ge", "Ge", "Ge", "Ge", "Ge", "Ge", "Ge", "Ge", "Ge", "Ge", "Ge", "Ge", "Ge", "Ge", "Ge", "Ge", "Ge", "Ge", "Ge", "Ge", "Ge", "Ge", "Ge", "Ge", "Ge", "Ge", "Ge", "Ge", "Ge", "Ge", "Ge", "Ge", "Ge", "Ge", "Ge", "Ge", "Ge", "Ge", "Ge", "Ge", "Ge", "Ge", "Ge", "Ge", "Ge", "Ge", "Ge", "Ge", "Ge", "Ge", "Ge", "Ge", "Ge", "Ge", "Ge", "Ge", "Ge", "Ge", "Ge", "Ge", "Ge", "Ge", "Ge", "Ge", "Ge", "Ge", "Ge", "Ge", "In", "In", "In", "In", "In", "In", "In", "In", "In", "In", "Au", "Au", "Au", "Au", "Au", "In", "In", "In", "In", "In", "In", "In", "In", "In", "In", "Au", "Au", "Au", "Au", "Au", "In", "In", "In", "In", "In", "In", "In", "In", "In", "In"], "cartesian_positions_angstrom": [[-3.572, -2.439, -15.762], [-7.597, -9.603, -15.738], [-3.566, -7.24, -15.776], [-7.569, -4.775, -15.779], [-7.527, 0.003, -15.725], [-6.275, -7.14, -14.865], [-2.258, -4.879, -14.86], [-2.471, -0.004, -14.678], [-10.298, -9.655, -14.779], [-6.278, -2.371, -14.795], [-4.061, -3.316, -12.999], [-8.054, -8.709, -12.992], [-0.119, 0.005, -13.016], [-4.008, -7.796, -12.996], [-8.008, -4.222, -12.997], [-4.023, -5.645, -11.499], [-8.034, -6.376, -11.5], [-4.007, -9.96, -11.426], [-8.016, -2.064, -11.42], [-3.964, -1.298, -11.263], [-7.98, -10.728, -11.26], [-2.01, -5.993, -10.066], [-6.023, -6.033, -10.064], [-6.014, -1.931, -9.964], [-10.033, -10.095, -9.966], [-1.961, -1.926, -9.927], [-5.974, -10.1, -9.926], [-6.023, -4.013, -8.605], [-10.037, -8.014, -8.607], [-2.001, -4.005, -8.582], [-6.014, -8.022, -8.581], [-6.083, 0.007, -8.454], [-1.922, 0.007, -8.423], [-4.018, -4.025, -7.149], [-8.032, -8.007, -7.15], [-8.021, -3.998, -7.144], [-4.007, -8.035, -7.144], [-8.025, -12.035, -7.108], [0.017, 0.003, -6.984], [-8.026, -6.006, -5.702], [-8.024, -2.033, -5.656], [-4.012, -6.027, -5.702], [-4.014, -2.015, -5.697], [-8.027, -10.017, -5.697], [-4.01, -10.0, -5.657], [-6.02, -10.033, -4.257], [-6.02, -6.02, -4.257], [-10.033, -10.033, -4.257], [-2.007, -6.02, -4.257], [-2.007, -2.007, -4.257], [-6.02, -2.007, -4.257], [-6.02, -8.027, -2.838], [-6.02, -4.013, -2.838], [-10.033, -8.027, -2.838], [-2.007, -4.013, -2.838], [-2.007, 0.0, -2.838], [-6.02, 0.0, -2.838], [-4.013, -12.04, -1.419], [-4.013, -8.027, -1.419], [-8.027, -12.04, -1.419], [-8.027, -8.027, -1.419], [-8.027, -4.013, -1.419], [-4.013, -4.013, -1.419], [-4.013, -10.033, 0.0], [-4.013, -6.02, 0.0], [-8.027, -10.033, 0.0], [-8.027, -6.02, 0.0], [-8.027, -2.007, 0.0], [-4.013, -2.007, 0.0], [-6.02, -2.007, 1.419], [-10.033, -10.033, 1.419], [-2.007, -2.007, 1.419], [-6.02, -10.033, 1.419], [-6.02, -6.02, 1.419], [-2.007, -6.02, 1.419], [-6.02, 0.0, 2.838], [-10.033, -8.027, 2.838], [-2.007, 0.0, 2.838], [-6.02, -8.027, 2.838], [-6.02, -4.013, 2.838], [-2.007, -4.013, 2.838], [-4.013, -4.013, 4.257], [-8.027, -12.04, 4.257], [-8.027, -4.013, 4.257], [-4.013, -12.04, 4.257], [-4.013, -8.027, 4.257], [-8.027, -8.027, 4.257], [-4.008, -2.018, 5.702], [-8.03, -10.034, 5.706], [-8.026, -2.015, 5.642], [-4.033, -10.034, 5.705], [-4.012, -6.013, 5.642], [-8.021, -6.01, 5.702], [-1.95, -2.078, 7.1], [-5.963, -5.956, 7.1], [-6.068, -2.03, 7.092], [-2.055, -6.001, 7.092], [-10.053, -10.037, 7.14], [-6.032, -10.038, 7.181], [-6.121, -0.038, 8.528], [-10.138, -7.996, 8.527], [-1.978, -0.092, 8.567], [-5.992, -7.944, 8.566], [-1.949, -4.052, 8.591], [-5.96, -3.982, 8.588], [-4.096, -0.448, 9.778], [-8.112, -7.596, 9.777], [-7.906, -4.802, 10.228], [-3.896, -3.239, 10.235], [-8.039, -0.242, 10.366], [-4.028, -7.801, 10.366], [-7.314, -10.039, 10.762], [-8.774, -2.689, 12.13], [-4.759, -5.346, 12.13], [-4.673, -10.042, 12.302], [-4.638, -0.416, 12.486], [-8.653, -7.614, 12.483], [-7.375, -0.383, 13.146], [-3.361, -7.655, 13.14], [-7.4, -5.1, 13.073], [-3.388, -2.926, 13.081], [-7.284, -10.038, 13.541], [-6.092, -2.812, 14.038], [-2.03, -0.484, 14.156], [-10.074, -10.039, 14.12], [-6.046, -7.55, 14.134], [-2.081, -5.221, 14.024], [-3.356, -7.628, 15.997], [-7.379, -5.181, 15.948], [-3.366, -2.827, 15.961], [-7.359, -0.399, 16.008], [-7.359, -10.035, 16.274], [-10.098, -10.038, 16.953], [-6.039, -7.544, 16.945], [-2.043, -5.237, 16.86], [-6.048, -2.786, 16.892], [-2.014, -0.458, 16.979], [-4.736, -5.159, 17.815], [-8.739, -2.855, 17.807], [-4.735, -0.418, 17.867], [-4.731, -10.016, 17.844], [-8.761, -7.614, 17.821], [-10.045, -10.074, 19.804], [-6.008, -7.592, 19.75], [-1.995, -5.223, 19.702], [-6.029, -2.751, 19.766], [-1.96, -0.402, 19.78]]}, "structure_relaxed_in_r2scan": {"lattice_angstrom": [[-8.027, 0.0, 0.0], [-4.013, -12.04, 0.0], [2.845, -0.393, 36.468]], "species": ["Au", "Au", "Au", "Au", "Au", "In", "In", "In", "In", "In", "In", "In", "In", "In", "In", "Ge", "Ge", "Ge", "Ge", "Ge", "Ge", "Ge", "Ge", "Ge", "Ge", "Ge", "Ge", "Ge", "Ge", "Ge", "Ge", "Ge", "Ge", "Ge", "Ge", "Ge", "Ge", "Ge", "Ge", "Ge", "Ge", "Ge", "Ge", "Ge", "Ge", "Ge", "Ge", "Ge", "Ge", "Ge", "Ge", "Ge", "Ge", "Ge", "Ge", "Ge", "Ge", "Ge", "Ge", "Ge", "Ge", "Ge", "Ge", "Ge", "Ge", "Ge", "Ge", "Ge", "Ge", "Ge", "Ge", "Ge", "Ge", "Ge", "Ge", "Ge", "Ge", "Ge", "Ge", "Ge", "Ge", "Ge", "Ge", "Ge", "Ge", "Ge", "Ge", "Ge", "Ge", "Ge", "Ge", "Ge", "Ge", "Ge", "Ge", "Ge", "Ge", "Ge", "Ge", "Ge", "Ge", "Ge", "Ge", "Ge", "Ge", "Ge", "Ge", "In", "In", "In", "In", "In", "In", "In", "In", "In", "In", "Au", "Au", "Au", "Au", "Au", "In", "In", "In", "In", "In", "In", "In", "In", "In", "In", "Au", "Au", "Au", "Au", "Au", "In", "In", "In", "In", "In", "In", "In", "In", "In", "In"], "cartesian_positions_angstrom": [[-3.588, -2.48, -15.738], [-7.616, -9.587, -15.782], [-3.588, -7.275, -15.74], [-7.6, -4.754, -15.782], [-7.53, -0.009, -15.742], [-6.3, -7.144, -14.843], [-2.264, -4.946, -14.811], [-2.47, -0.007, -14.672], [-10.287, -9.697, -14.748], [-6.29, -2.373, -14.768], [-4.004, -3.288, -12.962], [-8.031, -8.731, -12.959], [-0.088, 0.009, -13.018], [-3.958, -7.769, -12.972], [-7.976, -4.241, -12.98], [-4.027, -5.618, -11.47], [-8.05, -6.399, -11.478], [-4.009, -9.944, -11.418], [-8.033, -2.078, -11.413], [-3.983, -1.285, -11.233], [-7.984, -10.739, -11.236], [-2.018, -5.988, -10.043], [-6.033, -6.033, -10.048], [-6.027, -1.935, -9.958], [-10.032, -10.087, -9.962], [-1.978, -1.932, -9.921], [-5.982, -10.098, -9.921], [-6.035, -4.01, -8.599], [-10.04, -8.016, -8.598], [-2.007, -3.998, -8.571], [-6.015, -8.029, -8.575], [-6.096, 0.01, -8.459], [-1.916, 0.004, -8.425], [-4.025, -4.027, -7.146], [-8.033, -8.004, -7.147], [-8.027, -3.996, -7.135], [-4.007, -8.036, -7.138], [-8.028, -12.036, -7.119], [0.015, 0.003, -6.977], [-8.026, -6.009, -5.701], [-8.024, -2.034, -5.652], [-4.013, -6.026, -5.702], [-4.016, -2.013, -5.701], [-8.029, -10.02, -5.701], [-4.011, -10.0, -5.653], [-6.02, -10.033, -4.257], [-6.02, -6.02, -4.257], [-10.033, -10.033, -4.257], [-2.007, -6.02, -4.257], [-2.007, -2.007, -4.257], [-6.02, -2.007, -4.257], [-6.02, -8.027, -2.838], [-6.02, -4.013, -2.838], [-10.033, -8.027, -2.838], [-2.007, -4.013, -2.838], [-2.007, 0.0, -2.838], [-6.02, 0.0, -2.838], [-4.013, -12.04, -1.419], [-4.013, -8.027, -1.419], [-8.027, -12.04, -1.419], [-8.027, -8.027, -1.419], [-8.027, -4.013, -1.419], [-4.013, -4.013, -1.419], [-4.013, -10.033, 0.0], [-4.013, -6.02, 0.0], [-8.027, -10.033, 0.0], [-8.027, -6.02, 0.0], [-8.027, -2.007, 0.0], [-4.013, -2.007, 0.0], [-6.02, -2.007, 1.419], [-10.033, -10.033, 1.419], [-2.007, -2.007, 1.419], [-6.02, -10.033, 1.419], [-6.02, -6.02, 1.419], [-2.007, -6.02, 1.419], [-6.02, 0.0, 2.838], [-10.033, -8.027, 2.838], [-2.007, 0.0, 2.838], [-6.02, -8.027, 2.838], [-6.02, -4.013, 2.838], [-2.007, -4.013, 2.838], [-4.013, -4.013, 4.257], [-8.027, -12.04, 4.257], [-8.027, -4.013, 4.257], [-4.013, -12.04, 4.257], [-4.013, -8.027, 4.257], [-8.027, -8.027, 4.257], [-4.002, -2.018, 5.706], [-8.023, -10.031, 5.705], [-8.014, -2.014, 5.64], [-4.028, -10.034, 5.702], [-3.994, -6.011, 5.638], [-8.011, -6.008, 5.704], [-1.94, -2.076, 7.104], [-5.946, -5.952, 7.1], [-6.056, -2.03, 7.099], [-2.038, -5.993, 7.098], [-10.046, -10.033, 7.125], [-6.022, -10.031, 7.175], [-6.105, -0.024, 8.511], [-10.102, -7.999, 8.51], [-1.971, -0.075, 8.566], [-5.97, -7.945, 8.563], [-1.871, -4.042, 8.604], [-5.897, -3.986, 8.601], [-4.099, -0.43, 9.775], [-8.091, -7.607, 9.773], [-7.824, -4.845, 10.242], [-3.8, -3.19, 10.245], [-8.009, -0.236, 10.318], [-3.98, -7.84, 10.324], [-7.269, -10.045, 10.706], [-8.819, -2.686, 12.028], [-4.813, -5.34, 12.03], [-4.661, -10.039, 12.239], [-4.671, -0.412, 12.471], [-8.669, -7.626, 12.463], [-7.398, -0.427, 13.132], [-3.382, -7.64, 13.12], [-7.433, -5.1, 13.075], [-3.398, -2.931, 13.093], [-7.266, -10.059, 13.484], [-6.078, -2.829, 14.057], [-2.023, -0.495, 14.171], [-10.074, -10.066, 14.135], [-6.045, -7.577, 14.132], [-2.089, -5.242, 14.059], [-3.388, -7.615, 15.97], [-7.399, -5.152, 15.922], [-3.391, -2.827, 15.94], [-7.381, -0.388, 15.999], [-7.378, -10.037, 16.213], [-10.098, -10.02, 16.946], [-6.083, -7.546, 16.932], [-2.048, -5.262, 16.888], [-6.065, -2.777, 16.905], [-2.047, -0.482, 16.982], [-4.751, -5.166, 17.869], [-8.742, -2.883, 17.904], [-4.755, -0.431, 17.91], [-4.736, -10.027, 17.884], [-8.768, -7.626, 17.922], [-10.084, -10.063, 19.8], [-6.074, -7.569, 19.74], [-2.064, -5.226, 19.726], [-6.092, -2.733, 19.784], [-2.006, -0.394, 19.783]]}}, {"contact_face": "(100)", "contact_strains_percent": [-3.4, -3.4], "area_angstrom2": 80.5, "formula": "Au16Ge95In40", "electron_barrier_eV": 0.72, "hole_barrier_eV": -0.07, "interface_energy_J_per_m2": 0.8, "k_mesh": [4, 4, 1], "largest_force_eV_per_angstrom": 0.035, "relaxation_settled": true, "thickest_mixed_layer_angstrom": 0.0, "contact_atoms": 56, "contact_atoms_over_3.6_angstrom_from_the_semiconductors": 40, "structure_from_the_learned_potential": {"lattice_angstrom": [[4.013, 8.027, 0.0], [-8.027, 4.013, 0.0], [0.71, 2.822, 44.178]], "species": ["Au", "Au", "Au", "Au", "In", "In", "In", "In", "In", "In", "In", "In", "Ge", "Ge", "Ge", "Ge", "Ge", "Ge", "Ge", "Ge", "Ge", "Ge", "Ge", "Ge", "Ge", "Ge", "Ge", "Ge", "Ge", "Ge", "Ge", "Ge", "Ge", "Ge", "Ge", "Ge", "Ge", "Ge", "Ge", "Ge", "Ge", "Ge", "Ge", "Ge", "Ge", "Ge", "Ge", "Ge", "Ge", "Ge", "Ge", "Ge", "Ge", "Ge", "Ge", "Ge", "Ge", "Ge", "Ge", "Ge", "Ge", "Ge", "Ge", "Ge", "Ge", "Ge", "Ge", "Ge", "Ge", "Ge", "Ge", "Ge", "Ge", "Ge", "Ge", "Ge", "Ge", "Ge", "Ge", "Ge", "Ge", "Ge", "Ge", "Ge", "Ge", "Ge", "Ge", "Ge", "Ge", "Ge", "Ge", "Ge", "Ge", "Ge", "Ge", "Ge", "Ge", "Ge", "Ge", "Ge", "Ge", "Ge", "Ge", "Ge", "Ge", "Ge", "Ge", "In", "In", "In", "In", "In", "In", "In", "In", "Au", "Au", "Au", "Au", "In", "In", "In", "In", "In", "In", "In", "In", "Au", "Au", "Au", "Au", "In", "In", "In", "In", "In", "In", "In", "In", "Au", "Au", "Au", "Au", "In", "In", "In", "In", "In", "In", "In", "In"], "cartesian_positions_angstrom": [[0.703, 8.28, -17.008], [-1.374, 4.282, -16.984], [-3.392, 10.223, -16.754], [-5.556, 6.254, -16.688], [-3.458, 5.039, -15.278], [-0.755, 6.569, -15.3], [-4.23, 8.16, -15.117], [-0.97, 9.697, -15.212], [-1.894, 2.074, -15.252], [2.336, 6.898, -15.085], [0.728, 3.849, -15.076], [-6.494, 4.26, -14.995], [3.825, 8.031, -12.973], [-0.841, 8.04, -12.827], [-3.18, 4.014, -12.786], [-0.601, 3.97, -12.699], [-3.356, 8.037, -12.625], [0.018, 10.026, -11.482], [-3.934, 10.11, -11.426], [-0.092, 1.942, -11.41], [-0.105, 6.046, -11.411], [-3.869, 5.981, -11.36], [-6.005, 6.007, -10.073], [2.004, 6.026, -10.075], [-1.956, 10.161, -9.96], [-2.048, 1.915, -9.933], [-1.975, 6.028, -9.818], [2.004, 4.013, -8.63], [1.989, 7.957, -8.524], [-1.988, 8.11, -8.525], [-5.997, 4.091, -8.516], [-2.006, 3.959, -8.505], [-4.028, 8.056, -7.145], [0.026, 3.988, -7.128], [4.014, 8.028, -7.117], [-0.002, 8.026, -7.085], [-4.004, 4.029, -7.08], [0.001, 10.039, -5.671], [-4.01, 6.051, -5.688], [-4.016, 10.039, -5.687], [0.003, 2.0, -5.682], [-0.003, 6.002, -5.688], [2.007, 6.02, -4.257], [-2.007, 2.007, -4.257], [-2.007, 6.02, -4.257], [-2.007, 10.033, -4.257], [-6.02, 6.02, -4.257], [2.007, 8.027, -2.838], [-2.007, 4.013, -2.838], [-2.007, 8.027, -2.838], [-6.02, 4.013, -2.838], [-6.02, 8.027, -2.838], [-4.013, 8.027, -1.419], [0.0, 0.0, -1.419], [0.0, 4.013, -1.419], [0.0, 8.027, -1.419], [-4.013, 4.013, -1.419], [-4.013, 10.033, 0.0], [0.0, 2.007, 0.0], [0.0, 6.02, 0.0], [0.0, 10.033, 0.0], [-4.013, 6.02, 0.0], [-2.007, 6.02, 1.419], [-2.007, 10.033, 1.419], [-6.02, 6.02, 1.419], [2.007, 6.02, 1.419], [-2.007, 2.007, 1.419], [-2.007, 8.027, 2.838], [-6.02, 4.013, 2.838], [-6.02, 8.027, 2.838], [2.007, 8.027, 2.838], [-2.007, 4.013, 2.838], [0.0, 4.013, 4.257], [0.0, 8.027, 4.257], [-4.013, 4.013, 4.257], [-4.013, 8.027, 4.257], [0.0, 0.0, 4.257], [0.01, 6.015, 5.692], [-0.01, 10.031, 5.677], [-4.01, 6.019, 5.673], [-4.011, 10.039, 5.685], [-0.018, 2.006, 5.69], [-6.019, 6.004, 7.088], [-2.008, 6.016, 7.104], [-2.007, 10.034, 7.112], [-2.039, 1.984, 7.121], [2.022, 6.046, 7.128], [-5.94, 8.015, 8.484], [-2.104, 4.0, 8.516], [-1.922, 8.026, 8.533], [-6.087, 4.011, 8.545], [1.991, 8.038, 8.622], [-0.0, 4.002, 9.753], [-3.906, 8.01, 9.93], [-4.13, 3.988, 10.009], [3.997, 8.024, 10.062], [-0.002, 8.049, 10.106], [-0.036, 5.881, 11.303], [0.022, 2.133, 11.324], [-3.991, 9.962, 11.436], [-4.002, 6.026, 11.414], [-0.11, 10.078, 11.607], [1.961, 5.318, 12.617], [-6.006, 6.799, 12.662], [-1.99, 5.279, 12.694], [-1.96, 2.735, 12.687], [-2.184, 9.997, 13.141], [-7.25, 3.627, 15.247], [-3.227, 8.429, 15.258], [1.968, 5.831, 15.234], [-1.378, 5.809, 15.237], [-1.246, 2.21, 15.218], [-0.027, 8.545, 15.442], [-4.085, 3.691, 15.456], [-5.965, 6.36, 15.286], [0.284, 4.063, 16.697], [-3.656, 6.114, 16.898], [2.386, 8.037, 16.9], [-1.733, 10.072, 17.151], [-0.687, 2.093, 18.603], [-4.67, 4.109, 18.736], [1.29, 6.034, 18.584], [-2.698, 8.027, 18.755], [0.357, 9.049, 18.743], [-3.732, 11.113, 18.74], [-1.661, 5.041, 18.618], [-5.746, 7.096, 18.566], [-4.756, 9.06, 20.366], [-0.662, 7.006, 20.431], [-6.709, 5.131, 20.378], [-2.653, 3.06, 20.432], [-3.692, 11.084, 22.056], [0.334, 9.058, 22.135], [-5.706, 7.08, 22.12], [-1.684, 5.05, 22.185], [1.338, 6.05, 22.154], [-2.712, 8.062, 22.096], [-0.664, 2.055, 22.156], [-4.708, 4.075, 22.116], [-3.749, 6.09, 23.867], [0.371, 4.042, 23.892], [-1.729, 10.08, 23.818], [2.399, 8.035, 23.854], [-2.762, 8.099, 25.573], [1.354, 6.063, 25.586], [-4.729, 4.05, 25.568], [-0.605, 2.005, 25.574], [-5.719, 7.054, 25.707], [-1.685, 5.094, 25.487], [-3.688, 11.034, 25.678], [0.344, 9.097, 25.466]]}, "structure_relaxed_in_r2scan": {"lattice_angstrom": [[4.013, 8.027, 0.0], [-8.027, 4.013, 0.0], [0.73, 2.756, 44.076]], "species": ["Au", "Au", "Au", "Au", "In", "In", "In", "In", "In", "In", "In", "In", "Ge", "Ge", "Ge", "Ge", "Ge", "Ge", "Ge", "Ge", "Ge", "Ge", "Ge", "Ge", "Ge", "Ge", "Ge", "Ge", "Ge", "Ge", "Ge", "Ge", "Ge", "Ge", "Ge", "Ge", "Ge", "Ge", "Ge", "Ge", "Ge", "Ge", "Ge", "Ge", "Ge", "Ge", "Ge", "Ge", "Ge", "Ge", "Ge", "Ge", "Ge", "Ge", "Ge", "Ge", "Ge", "Ge", "Ge", "Ge", "Ge", "Ge", "Ge", "Ge", "Ge", "Ge", "Ge", "Ge", "Ge", "Ge", "Ge", "Ge", "Ge", "Ge", "Ge", "Ge", "Ge", "Ge", "Ge", "Ge", "Ge", "Ge", "Ge", "Ge", "Ge", "Ge", "Ge", "Ge", "Ge", "Ge", "Ge", "Ge", "Ge", "Ge", "Ge", "Ge", "Ge", "Ge", "Ge", "Ge", "Ge", "Ge", "Ge", "Ge", "Ge", "Ge", "Ge", "In", "In", "In", "In", "In", "In", "In", "In", "Au", "Au", "Au", "Au", "In", "In", "In", "In", "In", "In", "In", "In", "Au", "Au", "Au", "Au", "In", "In", "In", "In", "In", "In", "In", "In", "Au", "Au", "Au", "Au", "In", "In", "In", "In", "In", "In", "In", "In"], "cartesian_positions_angstrom": [[0.672, 8.313, -16.972], [-1.387, 4.335, -16.963], [-3.401, 10.258, -16.721], [-5.504, 6.3, -16.642], [-3.453, 5.024, -15.217], [-0.712, 6.55, -15.238], [-4.201, 8.187, -15.078], [-1.006, 9.697, -15.172], [-1.927, 2.092, -15.25], [2.335, 6.888, -15.078], [0.703, 3.798, -15.058], [-6.5, 4.298, -15.01], [3.839, 8.029, -12.956], [-0.837, 8.021, -12.774], [-3.15, 4.01, -12.731], [-0.587, 3.977, -12.656], [-3.351, 8.016, -12.576], [0.02, 10.024, -11.466], [-3.949, 10.097, -11.413], [-0.08, 1.939, -11.392], [-0.103, 6.04, -11.37], [-3.895, 5.962, -11.341], [-6.014, 5.993, -10.045], [2.004, 6.026, -10.048], [-1.958, 10.147, -9.959], [-2.043, 1.908, -9.927], [-1.993, 6.02, -9.808], [2.003, 4.008, -8.615], [1.992, 7.961, -8.508], [-1.99, 8.101, -8.524], [-6.004, 4.072, -8.505], [-2.012, 3.951, -8.504], [-4.026, 8.05, -7.141], [0.022, 3.988, -7.127], [4.014, 8.025, -7.105], [-0.003, 8.02, -7.083], [-4.007, 4.02, -7.079], [0.0, 10.033, -5.671], [-4.009, 6.044, -5.688], [-4.016, 10.035, -5.684], [0.003, 2.002, -5.68], [-0.005, 6.001, -5.687], [2.007, 6.02, -4.257], [-2.007, 2.007, -4.257], [-2.007, 6.02, -4.257], [-2.007, 10.033, -4.257], [-6.02, 6.02, -4.257], [2.007, 8.027, -2.838], [-2.007, 4.013, -2.838], [-2.007, 8.027, -2.838], [-6.02, 4.013, -2.838], [-6.02, 8.027, -2.838], [-4.013, 8.027, -1.419], [0.0, 0.0, -1.419], [0.0, 4.013, -1.419], [0.0, 8.027, -1.419], [-4.013, 4.013, -1.419], [-4.013, 10.033, 0.0], [0.0, 2.007, 0.0], [0.0, 6.02, 0.0], [0.0, 10.033, 0.0], [-4.013, 6.02, 0.0], [-2.007, 6.02, 1.419], [-2.007, 10.033, 1.419], [-6.02, 6.02, 1.419], [2.007, 6.02, 1.419], [-2.007, 2.007, 1.419], [-2.007, 8.027, 2.838], [-6.02, 4.013, 2.838], [-6.02, 8.027, 2.838], [2.007, 8.027, 2.838], [-2.007, 4.013, 2.838], [0.0, 4.013, 4.257], [0.0, 8.027, 4.257], [-4.013, 4.013, 4.257], [-4.013, 8.027, 4.257], [0.0, 0.0, 4.257], [0.01, 6.014, 5.695], [-0.006, 10.032, 5.678], [-4.008, 6.019, 5.678], [-4.011, 10.038, 5.685], [-0.016, 2.008, 5.693], [-6.018, 6.006, 7.094], [-2.005, 6.015, 7.114], [-2.005, 10.036, 7.109], [-2.035, 1.989, 7.126], [2.023, 6.043, 7.132], [-5.944, 8.014, 8.497], [-2.093, 4.001, 8.535], [-1.934, 8.032, 8.53], [-6.076, 4.011, 8.541], [1.994, 8.04, 8.614], [0.009, 3.999, 9.781], [-3.914, 8.011, 9.935], [-4.123, 4.005, 10.01], [4.003, 8.027, 10.047], [-0.003, 8.05, 10.089], [-0.034, 5.901, 11.309], [0.034, 2.115, 11.347], [-3.981, 9.976, 11.422], [-3.999, 6.033, 11.423], [-0.094, 10.082, 11.58], [1.976, 5.336, 12.6], [-5.997, 6.814, 12.658], [-1.986, 5.273, 12.679], [-1.962, 2.735, 12.682], [-2.162, 10.021, 13.126], [-7.323, 3.572, 15.28], [-3.197, 8.416, 15.273], [1.902, 5.866, 15.225], [-1.398, 5.771, 15.239], [-1.2, 2.224, 15.221], [-0.025, 8.592, 15.346], [-4.206, 3.709, 15.314], [-5.975, 6.386, 15.291], [0.288, 4.087, 16.718], [-3.679, 6.068, 16.865], [2.337, 8.08, 16.896], [-1.709, 10.073, 17.149], [-0.702, 2.126, 18.603], [-4.676, 4.095, 18.728], [1.306, 6.04, 18.577], [-2.687, 7.998, 18.715], [0.359, 9.057, 18.738], [-3.738, 11.142, 18.704], [-1.674, 5.041, 18.605], [-5.76, 7.083, 18.54], [-4.727, 9.04, 20.305], [-0.659, 6.997, 20.418], [-6.726, 5.15, 20.353], [-2.666, 3.076, 20.437], [-3.669, 11.068, 22.005], [0.348, 9.046, 22.103], [-5.716, 7.091, 22.089], [-1.682, 5.059, 22.184], [1.354, 6.029, 22.101], [-2.722, 8.052, 22.057], [-0.658, 2.081, 22.128], [-4.716, 4.086, 22.073], [-3.762, 6.106, 23.832], [0.374, 4.059, 23.87], [-1.714, 10.058, 23.761], [2.42, 8.022, 23.779], [-2.755, 8.1, 25.54], [1.392, 6.054, 25.551], [-4.728, 4.044, 25.508], [-0.603, 1.994, 25.525], [-5.719, 7.054, 25.663], [-1.69, 5.084, 25.458], [-3.673, 11.018, 25.599], [0.35, 9.079, 25.412]]}}], "notes_on_the_results": {"notes": ["at hole barriers under 0.02 eV the Fermi level is inside r²SCAN's own valence band, whose holes may hold the barrier up", "the search could add or remove atoms at the chemical potentials given, as if from a reservoir, and the interface energy includes what that gained; had the two crystals been their only source, with pure elements left over, the same cells would give 0.84 J/m², or less if those elements reacted in turn"]}, "run_times": ["structure search with the learned potential PET-MAD, 3 runs (147 to 162 atoms): 502 to 775 s each on 16 vCPUs (AMD EPYC, Intel Xeon).", "r²SCAN relaxation in our DFT code, 3 runs (147 to 162 atoms): 193 to 514 s each on 16 vCPUs (AMD EPYC, Intel Xeon).", "r²SCAN single point in our DFT code (162 atoms): 258 s on 60 vCPUs (AMD EPYC).", "r²SCAN single point in our DFT code, 2 runs (147 to 151 atoms): 99 to 264 s each on 60 vCPUs (AMD EPYC)."]}